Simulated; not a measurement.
{"formula": "KTi3F9", "space_group": "C2", "property": "magnetic ground state among collinear orders", "method": {"name": "r²SCAN+U (U = 1.4 eV on Ti)", "program": "dft", "known_error": "On oxides and halides with a U in our tests, it told rightly whether a magnet has a net moment or is an antiferromagnet in 158 of 184, missed measured ordered moments by 0.3 μB on average, and gave an order to 10 of 11 that really have none. Its competing phases and elements may have used any of our builds. Put on one zero, their energies agreed within 0.13 meV per atom in nine of ten, but about one magnetic run in fifty ended in another state."}, "notes": ["The moments are spins alone, and a site's is that within a sphere whose radius is about 0.4 of its atom's shortest bond.", "A label such as Ti2 counts that element's sites, in the structure's order.", "The polarisation is averaged over about 0.1 eV.", "A U can give moments to a compound with one d electron that really has none, as it does the metal SrVO₃, and VO₂, whose ions really pair.", "With a U, an order of the d orbitals can distort a crystal far more than it really does."], "caution": "Some of these results are doubtful; see the notes after them.", "values": {"magnetic_order": "ferromagnetic", "kind_of_order_is_decided_in_this_method": false, "net_moment_μB_per_formula_unit": 4.0, "magnetisation_T": 0.23, "site_moments_μB": {"Ti2": 0.93, "Ti1": 0.98}, "spin_polarisation_at_fermi_level_percent": 100, "whole_band_gap_of_the_insulating_spin_eV": 7.58, "list_of_orders": [{"order": "parallel spins", "energy_meV_per_magnetic_atom": 0}, {"order": "spins opposed in 1/3 of the Ti–Ti pairs at 3.82 Å, none at 5.42 Å and all at 6.60 Å", "energy_meV_per_magnetic_atom": 4.7}, {"order": "spins opposed in 2/3 of the Ti–Ti pairs at 3.82 Å, none at 5.42 Å and none at 6.60 Å", "energy_meV_per_magnetic_atom": 9.5}, {"order": "spins opposed in 2/3 of the Ti–Ti pairs at 3.82 Å, all at 5.42 Å and all at 6.60 Å", "energy_meV_per_magnetic_atom": 11.9}]}, "structure": {"cell": {"a": 7.68, "b": 13.288, "c": 3.96, "beta": 91.91}, "sites": [["K", "2a", 0, 0, 0], ["Ti", "2b", 0, 0.4485, 0.5], ["Ti", "4c", 0.2489, 0.6992, 0.4959], ["F", "2a", 0, 0.4521, 0], ["F", "2b", 0, 0.1485, 0.5], ["F", "2b", 0, 0.7429, 0.5], ["F", "4c", 0.1987, 0.3472, 0.5186], ["F", "4c", 0.2062, 0.5481, 0.5076], ["F", "4c", 0.2439, 0.1942, 0.0033]], "relaxed_in": "r²SCAN+U (U = 1.4 eV on Ti)", "starting_structure": "a calculated one from the Alexandria database"}, "ground_state": {"method": "r²SCAN+U", "program": "dft", "energy_above_hull_meV_per_atom": 41}, "notes_on_the_results": {"notes": ["By their coarse meshes of k-points, the list's energies can be several meV off.", "The crystal's relaxation began in space group P6/mmm with 13 atoms in the primitive cell, and didn't keep that symmetry.", "The magnetic order is undecided, since the lowest states are too close to rank with confidence. One of them has a net moment of 1.0 μB per formula unit, and the values are for another. The pairs that F bridges at over 140° are Ti–F–Ti at 3.82 to 3.96 Å (141 to 177°).", "This is the lowest state found from 12 collinear starts. The list's distances and energies, per Ti, are from rougher runs with fewer k-points, on the structure to which parallel spins first relaxed. With the two compared states relaxed and with the full k-points, the best other state (spins opposed in 2/3 of the pairs at 3.82 Å, all at 5.42 Å and all at 6.60 Å) lies 0.5 meV per Ti higher. The list leaves out further states, from +11.9 up.", "Parallel spins gain 10.2 meV per Ti by a distortion that changes the crystal's symmetry, to which an opposed order led, and the comparison allows for that.", "The electrons with a U may settle in several states, and this is the lowest that a search found in this cell. The orbitals with a U have less symmetry than the starting structure, and the atoms were free to follow. A run that starts from free atoms' orbitals, with high parallel spins, ends instead in another metallic state. That lies 3 meV per atom above the lowest state that a search of the orbitals finds, with both on a starting guess that a learned potential had relaxed and DFT hadn't.", "The ground state's Fermi level lies about 0.6 eV above a gap of about 0.4 eV, with 1 electron between them for every 13 atoms. It is a half-metal, with its gap in the minority spin.", "The crystal comes out as a metal with its U, which suits insulators: a U favours moments, and an order of charges or orbitals that would open a gap can be missed."]}}